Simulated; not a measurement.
{"formula": "Cs3RbK2H6", "space_group": "C2/m", "property": "orbital make-up of the electronic states", "method": {"name": "r²SCAN+rVV10, with Löwdin's projections of the states", "program": "our DFT code", "known_error": "In our tests on 61 crystals, our DFT code and VASP agreed within 0.05 eV on a centre and 1 point on a share nine times in ten, but another choice of orbitals often changes a share by 10 to 60% of itself, and typically moves a centre by 0.1 eV, or by 0.3 for an early metal's d and 0.7 for a metal's p."}, "notes": ["Our DFT code projects the states on free atoms' orbitals, made orthogonal by Löwdin's method, and our own script averages over energy, so counts and shares are approximate.", "A shell's centre is the mean energy of the middle 80% of its filled states, over all its element's atoms, and its marks are the means around their 10% and 90% points. Its count includes its share of the bonds, so a formally empty shell has one too.", "Energies are from the valence-band top, and states are counted down to −12 eV, or −17 for Cs 5p, Rb 4p and K 3p. A shell may have gaps between its marks, so its centre is a mean and needn't be a level. Weight in a distant band can pull a mark far out, and the centre too.", "The shares of the highest filled and the lowest empty state are means over any states that are degenerate with them. Those within 0.3 eV can differ, since a flatter band nearby can outweigh that state.", "The empty d shell of Cs isn't projected on, so the other atoms' shares take in part of that weight.", "These states are calculated without spin–orbit coupling, which would split Cs 5p and Rb 4p.", "The remaining notes are on the crystal's structure and ground state.", "The gap in r²SCAN+rVV10 is typically 20 to 30% too narrow, by our tests."], "caution": "Some of these results are doubtful; see the notes after them.", "structure": {"cell": {"a": 18.596, "b": 4.215, "c": 8.563, "beta": 104.41}, "sites": [["Cs", "2a", 0, 0, 0], ["Cs", "4i", 0.334, 0, 0.6684], ["Rb", "2c", 0, 0, 0.5], ["K", "4i", 0.332, 0, 0.164], ["H", "4i", 0.1645, 0, 0.6015], ["H", "4i", 0.1732, 0, 0.068], ["H", "4i", 0.4922, 0, 0.2561]], "relaxed_in": "r²SCAN+rVV10", "starting_structure": "a calculated one from the Alexandria database"}, "values": {"filled_shells": {"Cs 5p": {"electrons_per_atom": 6.0, "centre_eV": -8.42, "lower_mark_eV": -8.9, "upper_mark_eV": -8.1}, "Rb 4p": {"electrons_per_atom": 6.0, "centre_eV": -10.57, "lower_mark_eV": -10.7, "upper_mark_eV": -10.5}, "K 3p": {"electrons_per_atom": 6.0, "centre_eV": -13.27, "lower_mark_eV": -13.3, "upper_mark_eV": -13.2}, "H 1s": {"electrons_per_atom": 1.6, "centre_eV": -0.63, "lower_mark_eV": -1.1, "upper_mark_eV": -0.3}}, "shares_within_0.3_eV_of_the_valence_band_top_percent": {"H 1s": 89, "the rest": 11}, "shares_within_0.3_eV_of_the_conduction_band_bottom_percent": {"H 1s": 2, "the rest": 98}, "shares_of_the_highest_filled_state_percent": {"H 1s": 93, "the rest": 7}, "shares_of_the_lowest_empty_state_percent": {"the rest": 100}}, "ground_state": {"method": "r²SCAN+rVV10", "program": "our DFT code", "energy_above_hull_meV_per_atom": 16, "magnetic_order": "none"}, "notes_on_the_results": {"notes": ["The highest energy at which Cs 5p holds most of the states is −7.94 eV, and the next band begins 6.00 eV above that. The highest energy at which Rb 4p holds most of the states is −10.39 eV, and the next band begins 1.30 eV above that. The highest energy at which K 3p holds most of the states is −13.14 eV, and the next band begins 2.40 eV above that.", "The rest of the states lies in shells that aren't named, such as most elements' outer s, or in no orbital, as between the atoms. At the conduction-band bottom it is so large that the named shells are a poor description. Most metals' empty p shells aren't projected on, so their neighbours' counts and shares take in part of that weight."]}, "run_times": {"this_property": ["Our DFT code, r²SCAN+rVV10 single point with density of states (12 atoms, 108 k-points, 1,372-point k-mesh for the density of states): 59 s on 16 vCPUs (Intel Xeon)."]}}